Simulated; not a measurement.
{"title": "Later ligand exchange, on hydroxylated monoclinic HfO₂(001), with 7.6 bridging OH per nm²: first Zr(NMe₂)₄ binds at O–H and loses NMe₂ as HNMe₂; and in this step the grafted group loses NMe₂ as HNMe₂ to another O–H", "sort": "later ligand exchange", "process": "Steps of this sort occur in a precursor's half-cycle of atomic layer deposition. These molecules and this surface are one of many combinations that were calculated for comparison, and need not be a working process.", "equation": "O–H* + O–Zr(NMe₂)₃* → (O)₂Zr(NMe₂)₂* + HNMe₂", "notation": "A star marks what is bound to the surface. The atoms before a grafted atom count the surface's hydrogens that its ligands have taken, and it may be bonded to more. NMe₂ is dimethylamido.", "surface": "hydroxylated monoclinic HfO₂(001), with 7.6 bridging OH per nm², carrying the product of O–H* + Zr(NMe₂)₄ → O–Zr(NMe₂)₃* + HNMe₂. Its Zr atom is bonded to two O and one OH of the face's own", "molecules": ["Zr(NMe₂)₄, tetrakis(dimethylamido)zirconium (TDMAZ)", "HNMe₂, dimethylamine"], "series": [{"series": "on several surfaces: first Zr(NMe₂)₄ binds at X–H and loses NMe₂ as HNMe₂; and in this step the grafted group loses NMe₂ as HNMe₂ to another X–H", "what_changes": "the surface", "here": "hydroxylated monoclinic HfO₂(001), with 7.6 bridging OH per nm²"}, {"series": "on hydroxylated monoclinic HfO₂(001), with 7.6 bridging OH per nm²: first M(NMe₂)₄ binds at O–H and loses NMe₂ as HNMe₂; and in this step the grafted group loses NMe₂ as HNMe₂ to another O–H", "what_changes": "the central atom M", "here": "Zr"}, {"series": "on hydroxylated monoclinic HfO₂(001), with 7.6 bridging OH per nm²: first ZrL₄ binds at O–H and loses L as HL; and in this step the grafted group loses L as HL to another O–H", "what_changes": "the ligand L", "here": "NMe₂"}, {"series": "on hydroxylated monoclinic HfO₂(001), with 7.6 bridging OH per nm²: first a precursor of Zr binds at O–H and loses NMe₂ as HNMe₂; and in this step the grafted group loses NMe₂ as HNMe₂ to another O–H", "what_changes": "the rest of the precursor", "here": "Zr(NMe₂)₄"}, {"series": "on hydroxylated monoclinic HfO₂(001), with 7.6 bridging OH per nm²: Zr(NMe₂)₄ loses one NMe₂ after another, the first as it arrives from the gas", "what_changes": "the number of ligands already lost", "here": 1}], "method": {"slab": "The slab was cut from the bulk crystal, with 4 trilayers, of which the lowest is held. Water was split on it, at places that were sought with the learned potential PET-MAD and ranked in r²SCAN+rVV10. Its back has the same ending, which is held too. The cell has r²SCAN+rVV10's own lattice constants. For this record DFT relaxed all but the 36 held atoms of the slab's 147 (Hf₃₂ZrC₆H₃₃N₃O₇₂), in a periodic cell of 10.18 by 10.37 Å at 90° (1.06 nm²) that is 27.5 Å high. Any DFT that went into making the slab beforehand, as for its lattice constants, was done in our DFT code, another plane-wave PAW code.", "dft": "Plane-wave PAW DFT in VASP 6.6.1, with a cutoff of 500 eV, the Γ point alone, Gaussian smearing of 0.01 eV and a dipole correction. Each gas is one molecule in a box, at the same cutoff. The PAW datasets are VASP's C_GW_new, H_GW, Hf_sv_GW, N_GW_new, O_GW_new and Zr_sv_GW, whose projectors are applied in real space on slabs. Structures were converged on r²SCAN+rVV10's own forces, to 0.03 eV/Å unless a doubt says otherwise, by our optimiser, in which a learned potential only chooses the next point. Each energy is then a single point from a fresh start, with its total moment held at a whole number. Where a closed shell on a slab had orbitals that polarise easily, or a narrow gap, a start with opposed moments was tried too, and a triplet if that won, if the gap was narrow or, in r²SCAN+rVV10, if one atom had filled and empty levels close together. A molecule with a small gap was tried at other total moments. Other methods began from r²SCAN+rVV10's moments, and on a slab kept an open shell's total. The lowest state is given, and that search can miss a lower one. The values in HSE06-D3(BJ), rev-vdW-DF2 and RPBE are such single points on r²SCAN+rVV10's structures, and not those methods' own minima or saddles. RPBE has no dispersion term, so can put a state that dispersion binds, as it does a large adsorbed molecule, far too high. Short launches in RPBE start each run, seed its spins, and print the charges of r²SCAN+rVV10's orbitals, which they then hold still. Their energies and forces, of which VASP can warn, aren't used.", "search": "Paths were searched with the potential PET-MAD (PET-MAD-S 1.6, learned from r²SCAN without spin), with D3(BJ) added. From 36 choices of reacting atoms it relaxed 213 poses with the bonds half made, tried to climb from 32 of them to saddles, and drove the bonds from 20 other starts, and found 33 paths, repeats included. The choices were of these sorts: at an OH bonded to two Hf and one Zr, with that group's own hydrogen; at an OH bonded to two Hf, with that group's own hydrogen; at an OH bonded to two Hf, with the proton of a neighbour, an OH bonded to two Hf; at an OH bonded to two Hf and one Zr, with the proton of a neighbour, an OH bonded to two Hf; at an O atom bonded to three Hf, with the proton of a neighbour, an OH bonded to two Hf; at an O atom bonded to two Hf, with the proton of a neighbour, an OH bonded to two Hf; with the proton of an OH bonded to two Hf, the Zr keeping the bonds that it has. A second learned potential made 192 further searches for saddles. 6 of the lowest paths were then tried in DFT. The record gives one that runs downhill from the gas if there is one, and otherwise the lowest, preferring those without side reactions. Each saddle has a negative curvature in DFT, and was followed down on both sides. A lower path, or another reaction altogether, may exist.", "zero_point_terms": "They are harmonic, from the vibrations of 18 atoms at and around the reacting bonds, with all the others held. Each is for r²SCAN+rVV10's own states, and needn't suit a method whose value is between others. DFT's are from central differences of 0.03 Å, which soften the turning of an X–H, so that a free H₂'s or HF's reads up to about 200i cm⁻¹. "}, "known_errors": ["This sort of step missed our check against measurements. Against 4 measured apparent activation energies, of silanes with silica's OH and of water with Al–CH₃, with zero-point terms added, r²SCAN+rVV10 was off by 0.27 eV on average (31% of their mean size), and too low in 2. On the same structures the error was 0.26 eV (30%) in HSE06-D3(BJ), 0.28 eV (33%) in rev-vdW-DF2, 0.48 eV (56%) in RPBE. Of 5 differences over 0.3 eV between those cases, r²SCAN+rVV10 had the right sign in 3, and was off by 0.45 eV (55%) on average. One reference was measured in supercritical CO₂, and one is our slope through two measured rates. No barrier of a metal precursor, or on a nitride, was checked. As a rough test of energies, one molecule's ligand exchanges in r²SCAN+rVV10 released this share of a whole cycle's measured heat, which includes the film's condensation: 72% for Al₂O₃. These checks, and any counts of repeated searches, are from calculations in our DFT code, another code. On our DFT code's structures for 81 cases, VASP's barriers and energies differed from that code's by a mean 0.016 eV in r²SCAN+rVV10 (1.4% of their mean size), by 0.009 eV or less in HSE06-D3(BJ) and RPBE (under 1%), and by 0.031 eV in rev-vdW-DF2 (3%). In the 38 quickest of 64 cases that were repeated whole, r²SCAN+rVV10's values differed by a median 0.013 eV (1%). But three of those searches ended with another path or site, and had values up to fourfold, or 1.5 eV, apart.", "In 97 random steps of this kind, searched with one potential, a second search with twice the tries found a path more than 0.1 eV lower, or one with no barrier, in 16, where barriers averaged 0.9 eV. Three slower ones hadn't ended, and neither search can find a mechanism that wasn't among its routes.", "In our DFT code, a finer k-mesh moved barriers and reaction energies by under 0.01 eV on average (under 1%), and by 0.17 eV at most.", "Energies are electronic ones, extrapolated to no smearing, with no zero-point, thermal or entropy terms and no spin–orbit coupling. They hold for this slab and coverage, and the slab's size wasn't varied for this case."], "reacting_bonds": {"site_and_mechanism": "at an OH bonded to two Hf and one Zr, with that group's own hydrogen", "bonds_to_form": ["H119–N122"], "bonds_to_break": ["O114–H119"], "bonds_free_to_break_or_stay": ["Zr120–N122"]}, "outcome": "One saddle was found on the path. The path's largest rise is from the path's end to the products apart.", "values": [{"quantity": "barrier", "definition": "The energy of the saddle less that of the surface before the step.", "eV": {"r²SCAN+rVV10": 0.48, "HSE06-D3(BJ)": 0.47, "rev-vdW-DF2": 0.43, "RPBE": 0.42}, "agreement": "The slab's 3 methods with dispersion span 0.05 eV, or 10% of r²SCAN+rVV10's value.", "zero_point_term_to_add_eV": {"r²SCAN+rVV10": -0.08}}, {"quantity": "reverse barrier", "definition": "The energy of the saddle less that of the path's end.", "eV": {"r²SCAN+rVV10": 1.2, "HSE06-D3(BJ)": 1.23, "rev-vdW-DF2": 1.16, "RPBE": 1.18}, "agreement": "The slab's 3 methods with dispersion span 0.07 eV, or 6% of r²SCAN+rVV10's value.", "zero_point_term_to_add_eV": {"r²SCAN+rVV10": -0.18}}, {"quantity": "largest rise", "definition": "Each method's own largest rise from one state to a later one, between the reactants and the products, among the states that it calculated. In r²SCAN+rVV10 it's from the path's end to the products apart.", "eV": {"r²SCAN+rVV10": 1.26, "HSE06-D3(BJ)": 1.21, "rev-vdW-DF2": 1.13, "RPBE": 0.42}, "agreement": "The slab's 3 methods with dispersion span 0.13 eV, or 10% of r²SCAN+rVV10's value.", "zero_point_term_to_add_eV": {"r²SCAN+rVV10": -0.08}}, {"quantity": "reaction energy", "definition": "The energy of the products apart less that of the surface before the step. It's negative where the step releases energy. The surface after was relaxed from this path's end, and may not be in its lowest form.", "eV": {"r²SCAN+rVV10": 0.53, "HSE06-D3(BJ)": 0.45, "rev-vdW-DF2": 0.4, "RPBE": -0.65}, "agreement": "The slab's 3 methods with dispersion agree on the sign, and span 0.13 eV, or 25% of r²SCAN+rVV10's value. RPBE, without dispersion, has the opposite sign to r²SCAN+rVV10.", "zero_point_term_to_add_eV": {"r²SCAN+rVV10": 0.02}}, {"quantity": "reaction energy before anything leaves", "definition": "The energy of the path's end less that of the surface before the step.", "eV": {"r²SCAN+rVV10": -0.73, "HSE06-D3(BJ)": -0.76, "rev-vdW-DF2": -0.73, "RPBE": -0.76}, "agreement": "The slab's 3 methods with dispersion agree on the sign, and span 0.03 eV, or 4% of r²SCAN+rVV10's value. RPBE, without dispersion, has the same sign as r²SCAN+rVV10.", "zero_point_term_to_add_eV": {"r²SCAN+rVV10": 0.1}}, {"quantity": "desorption energy of what leaves", "definition": "The energy of the products apart less that of the path's end. It includes the surface's relaxation afterwards, and no barrier to it was searched for.", "eV": {"r²SCAN+rVV10": 1.26, "HSE06-D3(BJ)": 1.21, "rev-vdW-DF2": 1.13, "RPBE": 0.11}, "agreement": "The slab's 3 methods with dispersion agree on the sign, and span 0.13 eV, or 10% of r²SCAN+rVV10's value. RPBE, without dispersion, has the same sign as r²SCAN+rVV10.", "zero_point_term_to_add_eV": {"r²SCAN+rVV10": -0.08}}], "rate_constants": {"about": "log₁₀ of rates in s⁻¹ over one saddle at one site, by harmonic transition-state theory. Each takes its method's energies, and r²SCAN+rVV10's quantum vibrations of the atoms that the zero-point terms cover, with those under 50 cm⁻¹ raised to that. The spread is that of the methods with dispersion. It isn't the whole error, since tunnelling, other paths, anharmonic motion and the other atoms' entropy are left out. None is given where a barrier is too low for the theory, or from a molecule that the method binds by under 3kT. They haven't been checked against measurements, and aren't rates of growth or etching.", "tables": [{"of": "From the surface before the step over the saddle. Another stretch of the step rises by more than this barrier, so the whole step can be slower.", "rates": [{"celsius": 100, "log10_per_second": {"r²SCAN+rVV10": 7.0, "HSE06-D3(BJ)": 7.0, "rev-vdW-DF2": 7.5, "RPBE": 7.7}, "spread_in_decades": 0.5}, {"celsius": 200, "log10_per_second": {"r²SCAN+rVV10": 8.1, "HSE06-D3(BJ)": 8.1, "rev-vdW-DF2": 8.5, "RPBE": 8.7}, "spread_in_decades": 0.4}, {"celsius": 300, "log10_per_second": {"r²SCAN+rVV10": 8.8, "HSE06-D3(BJ)": 8.9, "rev-vdW-DF2": 9.2, "RPBE": 9.3}, "spread_in_decades": 0.4}, {"celsius": 400, "log10_per_second": {"r²SCAN+rVV10": 9.3, "HSE06-D3(BJ)": 9.4, "rev-vdW-DF2": 9.6, "RPBE": 9.8}, "spread_in_decades": 0.3}]}, {"of": "Backwards from the path's end over the saddle. The molecule can desorb instead, so this doesn't rank gases by how readily they react.", "rates": [{"celsius": 100, "log10_per_second": {"r²SCAN+rVV10": -1.2, "HSE06-D3(BJ)": -1.6, "rev-vdW-DF2": -0.6, "RPBE": null}, "spread_in_decades": 1.0}, {"celsius": 200, "log10_per_second": {"r²SCAN+rVV10": 1.8, "HSE06-D3(BJ)": 1.5, "rev-vdW-DF2": 2.3, "RPBE": null}, "spread_in_decades": 0.8}, {"celsius": 300, "log10_per_second": {"r²SCAN+rVV10": 3.8, "HSE06-D3(BJ)": 3.6, "rev-vdW-DF2": 4.2, "RPBE": null}, "spread_in_decades": 0.6}, {"celsius": 400, "log10_per_second": {"r²SCAN+rVV10": 5.2, "HSE06-D3(BJ)": 5.0, "rev-vdW-DF2": 5.5, "RPBE": null}, "spread_in_decades": 0.5}]}]}, "notes": ["A separate search over sites and conformers found no product of this equation alone that lies more than 0.05 eV below this path's.", "HSE06-D3(BJ)'s exact exchange is on VASP's coarser grid (PRECFOCK = Fast). "], "states": {"about": "All of these are r²SCAN+rVV10's, unless a key names another method. An atom's number is its place in the cell, and a bonded neighbour is any atom within about 1.3 times the sum of the covalent radii, which at a saddle can be a mere contact. Energies count from the surface before the step, with any arriving gas far away. An imaginary wavenumber is from DFT's curvature along a direction that the optimiser's model gave, so its size is roughly a lower limit. A slab's gap and edges are those of the whole thin slab at its k-points, surface states and underside included, so they aren't the material's own. Where a molecule has no bound empty level, its LUMO is a state of its box. The dipole is the whole cell's, and is positive where its positive end is on top. Bader's charges are from VASP's smooth valence density, in basins that critic2 found, and in tests lay up to 0.23 e from those of our DFT code (about 6% of Si's, and 10% of H's). ", "in_order": [{"state": "the surface before the step", "is": "a minimum", "energy_eV": 0.0, "lengths_Å": {"H119–N122": 2.98, "O114–H119": 0.96, "Zr120–N122": 2.08}, "bonded_neighbours_Å": {"O114": "H119 0.96, Hf99 2.16, Hf96 2.36, Zr120 2.23", "H119": "O114 0.96", "Zr120": "N122 2.08, N131 2.09, N140 2.21, O104 2.18, O114 2.23, O106 2.25", "N122": "C123 1.45, C121 1.45, Zr120 2.08"}, "bader_charges_e": {"O114": -1.36, "H119": 0.67, "Zr120": 2.52, "N122": -1.28}, "gap_eV": {"r²SCAN+rVV10": 3.07, "HSE06-D3(BJ)": 4.02}, "band_edges_from_the_vacuum_eV": {"r²SCAN+rVV10": {"highest_filled": -4.88, "lowest_empty": -1.81}, "HSE06-D3(BJ)": {"highest_filled": -5.47, "lowest_empty": -1.45}}, "dipole_e_Å": 0.29}, {"state": "the path's start", "is": "a minimum", "energy_eV": 0.0, "lengths_Å": {"H119–N122": 2.94, "O114–H119": 0.96, "Zr120–N122": 2.08}}, {"state": "the saddle", "is": "a saddle", "energy_eV": 0.48, "lengths_Å": {"H119–N122": 1.52, "O114–H119": 1.1, "Zr120–N122": 2.2}, "angles_deg": {"O114–H119–N122": 147, "Zr120–N122–H119": 71}, "imaginary_wavenumber_per_cm": 521, "bonded_neighbours_Å": {"O114": "H119 1.10, Hf99 2.11, Hf96 2.27, Zr120 2.27", "H119": "O114 1.10, Zr120 2.23", "Zr120": "O106 2.08, O104 2.19, O114 2.27, N131 2.09, N140 2.17, N122 2.20, H119 2.23", "N122": "C121 1.46, C123 1.46, Zr120 2.20"}, "bader_charges_e": {"O114": -1.35, "H119": 0.6, "Zr120": 2.53, "N122": -1.3}, "gap_eV": {"r²SCAN+rVV10": 3.23, "HSE06-D3(BJ)": 4.2}, "dipole_e_Å": 0.39}, {"state": "the path's end", "is": "a minimum", "energy_eV": -0.73, "lengths_Å": {"H119–N122": 1.03, "O114–H119": 2.34, "Zr120–N122": 2.49}, "bonded_neighbours_Å": {"O114": "Zr120 2.03, Hf99 2.06, Hf96 2.20", "H119": "N122 1.03", "Zr120": "O114 2.03, O106 2.09, O104 2.15, N131 2.10, N140 2.24, N122 2.49", "N122": "H119 1.03, C123 1.47, C121 1.47, Zr120 2.49"}, "bader_charges_e": {"O114": -1.28, "H119": 0.49, "Zr120": 2.56, "N122": -1.22}, "gap_eV": {"r²SCAN+rVV10": 3.46, "HSE06-D3(BJ)": 4.45}, "dipole_e_Å": 0.59}, {"state": "the surface after the step", "is": "a minimum", "bonded_neighbours_Å": {"O114": "Zr120 2.05, Hf99 2.05, Hf96 2.15", "Zr120": "O106 2.02, O114 2.05, O104 2.06, N131 2.05, N140 2.22"}, "bader_charges_e": {"O114": -1.28, "Zr120": 2.5}, "gap_eV": {"r²SCAN+rVV10": 3.52, "HSE06-D3(BJ)": 4.54}, "band_edges_from_the_vacuum_eV": {"r²SCAN+rVV10": {"highest_filled": -5.1, "lowest_empty": -1.59}, "HSE06-D3(BJ)": {"highest_filled": -5.73, "lowest_empty": -1.19}}, "dipole_e_Å": 0.42}, {"state": "the leaving gas", "is": "a molecule of C₂H₇N", "lengths_Å": {"H119–N122": 1.01}, "bonded_neighbours_Å": {"H119": "N122 1.01", "N122": "H119 1.01, C123 1.45, C121 1.45"}, "bader_charges_e": {"H119": 0.4, "N122": -1.14}, "homo_lumo_gap_eV": {"r²SCAN+rVV10": 5.13, "HSE06-D3(BJ)": 5.61}}]}, "structures": {"about": "Positions in Å of the reacting groups and the atoms that hold them, with the vacuum along +z. The slab is periodic in its plane, so two bonded atoms may be printed a cell apart. The minima and saddles are r²SCAN+rVV10's.", "the path's start": "Hf96 1.62 2.76 15.49; Hf99 3.78 5.40 15.70; O104 0.51 4.23 16.36; O106 2.37 6.38 16.74; O114 3.03 3.88 17.03; H119 3.51 3.14 17.40; Zr120 1.45 4.94 18.19; C121 2.26 2.67 20.18; N122 1.24 3.17 19.27; C123 0.30 2.11 18.97; H124 2.78 1.80 19.74; H125 3.00 3.45 20.40; H126 1.82 2.33 21.13; H127 -0.31 2.36 18.10; H128 -0.38 1.91 19.82; H129 0.82 1.17 18.74; N131 2.63 5.96 19.58; N140 -0.56 5.85 18.31", "the saddle": "Hf96 1.63 2.79 15.50; Hf99 3.80 5.35 15.72; O104 0.46 4.22 16.41; O106 2.41 6.42 16.76; O114 2.98 3.87 16.98; H119 2.74 3.31 17.89; Zr120 1.49 5.14 18.12; C121 2.84 3.02 20.22; N122 1.88 3.23 19.14; C123 0.89 2.17 19.14; H124 3.33 2.03 20.12; H125 3.61 3.79 20.19; H126 2.36 3.04 21.21; H127 0.19 2.28 18.30; H128 0.29 2.18 20.07; H129 1.35 1.18 19.05; N131 2.56 6.20 19.57; N140 -0.54 5.89 18.34", "the path's end": "Hf96 1.65 2.79 15.49; Hf99 3.77 5.35 15.70; O104 0.38 4.11 16.44; O106 2.37 6.44 16.80; O114 2.91 3.91 16.91; H119 2.03 2.23 18.27; Zr120 1.58 4.95 18.02; C121 2.22 2.51 20.27; N122 1.47 2.67 19.02; C123 0.24 1.86 19.06; H124 2.38 1.45 20.50; H125 3.19 3.01 20.18; H126 1.68 2.97 21.10; H127 -0.30 1.97 18.12; H128 -0.41 2.19 19.88; H129 0.47 0.80 19.21; N131 2.43 5.60 19.82; N140 -0.44 5.92 18.21"}, "run_times": ["search for the lowest product with the learned potential PET-MAD and D3(BJ), 2 runs (147 to 157 atoms): 640 to 1,251 s each on 16 vCPUs (AMD EPYC, Intel Xeon).", "first guesses at the step's saddles with the learned potential PET-MAD and D3(BJ), 2 runs (147 to 157 atoms): 705 to 1,068 s each on 16 vCPUs (AMD EPYC, Intel Xeon).", "relaxations with a learned potential, and not DFT, 2 runs (137 to 147 atoms): 32 to 66 s each on one shared H100.", "checks of the proposed structures with the learned potential PET-MAD and D3(BJ), 3 runs (147 to 157 atoms): 116 to 366 s each on 8 vCPUs (AMD EPYC, Intel Xeon).", "r²SCAN+rVV10 relaxation in VASP, with the learned potential PET-MAD choosing the steps, 12 runs (120 to 147 atoms): 458 to 1,769 s each on 32 vCPUs (AMD EPYC, Intel Xeon).", "r²SCAN+rVV10 single point in VASP, after a rough start in RPBE, 15 runs (120 to 147 atoms): 296 to 559 s each on 32 vCPUs (AMD EPYC, Intel Xeon).", "r²SCAN+rVV10 relaxation of a molecule in VASP, with the learned potential PET-MAD choosing the steps, 5 runs (10 to 37 atoms): 151 to 2,832 s each on 8 vCPUs (AMD EPYC, Intel Xeon).", "r²SCAN+rVV10 single point of a molecule in VASP, after a rough start in RPBE, 3 runs (10 to 37 atoms): 141 to 301 s each on 8 vCPUs (AMD EPYC, Intel Xeon).", "search for the step's paths with the learned potential PET-MAD and D3(BJ) (147 atoms): 5,769 s on 16 vCPUs (AMD EPYC).", "searches for saddles and their ends with a learned potential, and not DFT, 3 runs (147 atoms): 25 to 281 s each on one shared H100.", "turning groups about their bonds, with no energies: 3 s on 4 vCPUs (Intel Xeon).", "r²SCAN+rVV10 search for saddles and their ends in VASP, with the learned potential PET-MAD choosing the steps (147 atoms): 9,337 s on 32 vCPUs (AMD EPYC).", "rev-vdW-DF2 single point of a molecule in VASP, after a rough start in RPBE (10 atoms): 65 s on 8 vCPUs (AMD EPYC).", "RPBE single point of a molecule in VASP, after a rough start in RPBE (10 atoms): 23 s on 8 vCPUs (AMD EPYC).", "HSE06-D3(BJ) single point of a molecule in VASP, after a rough start in RPBE (10 atoms): 37 s on 8 vCPUs (AMD EPYC).", "rev-vdW-DF2 single point in VASP, after a rough start in RPBE, 4 runs (137 to 147 atoms): 290 to 714 s each on 16 vCPUs (AMD EPYC, Intel Xeon).", "RPBE single point in VASP, after a rough start in RPBE, 4 runs (137 to 147 atoms): 272 to 1,304 s each on 16 vCPUs (AMD EPYC).", "HSE06-D3(BJ) single point in VASP, after a rough start in RPBE, 4 runs (137 to 147 atoms): 1,039 to 1,943 s each on 32 vCPUs (AMD EPYC, Intel Xeon).", "r²SCAN+rVV10 force constants by finite differences in VASP, 4 runs (137 to 147 atoms): 4,480 to 17,195 s each on 32 vCPUs (AMD EPYC, Intel Xeon).", "r²SCAN+rVV10 force constants by finite differences in VASP (10 atoms): 1,671 s on 8 vCPUs (AMD EPYC)."]}